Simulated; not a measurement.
{"formula": "Y6SbP2Te3", "space_group": "C2/m", "property": "Bader charges", "method": {"name": "r²SCAN+rVV10, with Bader's analysis of the density", "program": "our DFT code", "known_error": "In our tests on over 100 crystals, our DFT code's and VASP's mean charges of an element differed by 0.01 e in the median, and by about 0.3 e at most, in perchlorates, where our DFT code's match a calculation with all the electrons."}, "notes": ["A Bader charge is not an oxidation state: in a salt it's usually smaller, and in an alloy it also counts how the atoms share the space.", "Our own script averages the atoms' charges, and gives any maximum of the density on a bond between two like atoms of a non-metal or metalloid to those atoms.", "Electrons between the atoms, as in an electride, count as an atom's unless the density has a maximum there.", "The values leave out spin–orbit coupling."], "structure": {"cell": {"a": 18.611, "b": 4.186, "c": 8.576, "beta": 104.58}, "sites": [["Y", "4i", 0.1693, 0, 0.1194], ["Y", "4i", 0.1769, 0, 0.564], ["Y", "4i", 0.4846, 0, 0.7461], ["Sb", "2a", 0, 0, 0], ["P", "4i", 0.331, 0, 0.6622], ["Te", "2c", 0, 0, 0.5], ["Te", "4i", 0.338, 0, 0.1662]], "relaxed_in": "r²SCAN+rVV10", "starting_structure": "a calculated one from the Alexandria database"}, "values": {"mean_charges_e": {"Y": 1.73, "Sb": -1.81, "P": -2.13, "Te": -1.43}, "mean_basin_volumes_Å3": {"Y": 16.4, "Sb": 39.4, "P": 32.3, "Te": 40.3}}, "ground_state": {"method": "r²SCAN+rVV10", "program": "our DFT code", "energy_above_hull_meV_per_atom": 19, "magnetic_order": "none"}, "run_times": {"this_property": ["Our DFT code, r²SCAN+rVV10 single point with Bader charges (12 atoms, 288 k-points): 20 s on 16 vCPUs (Intel Xeon)."]}}